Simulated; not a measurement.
{"what": "The passage of one Se atom through monolayer 1H-WSe₂ with two Se vacancies, one in each face and as close as they can be.", "series": ["Non-metal atoms through monolayer 1H-WSe₂ with two Se vacancies, one in each face and as close as they can be (the atom changes)", "Se atoms through openings in monolayer 1H-WSe₂ (the opening changes)", "Se atoms through sheets with two chalcogen vacancies, one in each face and as close as they can be (the sheet changes)"], "method": "Plane-wave PAW DFT in VASP 6.6.1, with Gaussian smearing of 0.01 eV, and a correction of the energy for the cell's dipole. Structures, and every value that names no other method, are from r²SCAN+rVV10 on Γ alone, at its own lattice constant. Structures, paths and vibrations are on quicker settings (450 eV, coarser grids and softer datasets), and the values under energies are single points at 500 eV. At each minimum and top the next lower total moment was tried too. So was the next higher, if the free guest and the empty sheet have that much, if moments were opposed, or if the gap for turning a spin was under 1.2 eV. Where a low-lying state had two or more unpaired electrons on separate atoms, one start with those opposed was tried as well. The values of HSE06+D3(BJ), rev-vdW-DF2, RPBE+D3(0) are single points at those structures, from r²SCAN+rVV10's lowest spin state and any of another total within 0.4 eV, and not their own minima or saddles. D3 is added by the library dftd3, with no three-body term. Each value under energies includes the change that r²SCAN+rVV10 gave on a shifted 2×2 k-mesh. The periodic cell is neutral, with one guest, and the sheet free-standing, with no substrate or field. Spin is collinear, with no spin–orbit coupling. Energies are static, with no zero-point or thermal terms, except where they say so.", "search": "The learned potential PET-MAD-S 1.6 proposed the structures: it dropped the atom on up to ten spots of each face (or of one, where they're alike) and put it at 16 random places in the sheet, all within 2.5 Å of the defect's middle, and relaxed 9 ways through, of which 2 had their minima relaxed in DFT. The minima and tops given here were then relaxed in r²SCAN+rVV10, with every atom free and the cell fixed, by our own optimiser. A hop's images were roughly relaxed across it, each with a spring to its proposed place, and its saddle was then converged with no spring. A saddle's order was tested only in the guest's own vibrations. The atom was also dropped into the widest channel in r²SCAN+rVV10 itself, and straight over the potential's best landing if that lay within the sheet and no other drop had reached it. The path is the lowest over all those hops, which may be joined through copies by symmetry. Hops that looked far lower than the highest weren't climbed. No path was tried on which the atom stays behind in place of one of the sheet's, or carries one away, so a lower route may exist.", "lab_check": "This kind missed its only measured barrier: r²SCAN+rVV10 gives 4.2 eV for H through flat graphene, four times the 1.0 eV that one lab infers for it (Sun et al., arXiv:1912.09220), perhaps of another process. H's binding to graphene is within 3% of a value inferred from its lifetime on graphite, and Si's bond in graphene's vacancy within 4% of its imaged length. Six of seven observed sites or moments are right. The exception is H on h-BN, which is seen on B in a thin film, and here rests unbonded. Nothing is checked for the chalcogenides, or for a barrier at a defect.", "known_errors": "The search can miss a lower path or minimum. Two random cases that were searched again, harder and from another seed, gave the same within 1 meV, which is too few to say how often. The cell's size is still untested for atoms. The other functionals are at the main one's lattice constant, so part of their spread is strain. In graphene and h-BN, RPBE gains about 0.8 eV for each Å by which the sheet's bonds lengthen in all, which can be most of a low barrier, and rev-vdW-DF2 a third of that. ", "definitions": "A minimum counts if the guest has pulled none of the sheet's atoms from its place and lies within 3.3 Å of the defect's axis, or else only where no other was found. A landing is the lowest such one that an atom dropped from that side relaxed into, which can lie within the sheet, or any lower one on the paths at over 2.2 Å from the middle on that side, if the way from there has the same top. A barrier is the path's top over that landing, so it leaves out the energy to get away again afterwards. The binding energy is the free atom's and the empty sheet's, less that of the deepest minimum that counts, which needn't lie on the path. A height is over the sheet's middle plane, as that lies about the atom.", "empty_sheet": {"cell": "W27Se52", "lattice_constant_A": 3.304, "faces_are_alike": true, "widest_straight_channel_radius_to_the_nuclei_A": 1.79, "cell_moment_muB": 0, "gap_between_the_cells_levels_at_Γ_eV": {"r²SCAN+rVV10": 1.29, "HSE06+D3(BJ)": 1.69}, "about": "It was relaxed from the lowest form that an earlier search, in our DFT code, had found from starts near the plain cut. One whose atoms have hopped to other sites could be lower.", "largest_move_as_the_opening_relaxed_A": 0.29}, "free_atom_moment_muB": {"r²SCAN+rVV10": 2.0, "HSE06+D3(BJ)": 2.0, "rev-vdW-DF2": 2.0, "RPBE+D3(0)": 2.0}, "outcome": "In r²SCAN+rVV10 the top lies 2.4 eV under the free atom, so the barrier and any rate are only those of moving between two bound sites, and not of getting free. In r²SCAN+rVV10 the cell's moment is 0 μB at the upper landing and 2 at the top, so the barrier assumes that the spin changes freely on the way. In r²SCAN+rVV10 the opening holds the atom 3.8 eV more tightly than the perfect sheet's face does, so getting away costs more than passing. The guest is one of the sheet's own elements, so it can fill an empty site, or change places with one of the sheet's atoms. Only its own passage was searched, and such an exchange may be far easier, so no rate is given.", "energies": {"barrier_from_above_eV": {"r²SCAN+rVV10": 2.66, "HSE06+D3(BJ)": 2.54, "rev-vdW-DF2": 2.91, "RPBE+D3(0)": 2.84}, "binding_energy_eV": {"r²SCAN+rVV10": 5.06, "HSE06+D3(BJ)": 5.62, "rev-vdW-DF2": 5.09, "RPBE+D3(0)": 4.67}, "top_over_the_free_atom_eV": {"r²SCAN+rVV10": -2.4, "HSE06+D3(BJ)": -3.08, "rev-vdW-DF2": -2.18, "RPBE+D3(0)": -1.83}, "deepest_minimum_over_an_adatom_on_the_perfect_sheet_eV": {"r²SCAN+rVV10": -3.8, "HSE06+D3(BJ)": -4.21, "rev-vdW-DF2": -3.65, "RPBE+D3(0)": -3.33}, "top_over_an_adatom_on_the_perfect_sheet_eV": {"r²SCAN+rVV10": -1.14, "HSE06+D3(BJ)": -1.67, "rev-vdW-DF2": -0.74, "RPBE+D3(0)": -0.49}}, "agreement": {"barrier_from_above": "The 4 functionals span 0.37 eV (14% of r²SCAN+rVV10's value), and agree on the sign.", "binding_energy": "The 4 functionals span 0.95 eV (19% of r²SCAN+rVV10's value), and agree on the sign.", "top_over_the_free_atom": "The 4 functionals span 1.25 eV (52% of r²SCAN+rVV10's value), and agree on the sign."}, "the_guest's_vibrations_per_cm": {"about": "Harmonic, and negative where imaginary. The sheet is held still, so the top's lowest, which is taken as the one along the path, can be real. Those under about 100, or 200 for H, are within the noise.", "at_the_landing_from_above": [198, 202, 235], "at_the_top": [-69, 293, 294]}, "what_zero_point_energy_would_add_to_the_barrier_eV": 0.0, "landing_from_above": {"height_A": 1.83, "nearest_neighbours_A": {"W": [2.5, 2.5, 2.5]}, "moment_in_the_guest's_paw_sphere_muB": 0.0, "guest_bader_charge_e": -0.56, "largest_move_of_a_sheet_atom_A": 0.19, "cell_moment_muB": 0, "gap_between_the_cells_levels_at_Γ_eV": {"r²SCAN+rVV10": 1.35, "HSE06+D3(BJ)": 1.74}}, "top_of_the_path": {"height_A": 0.0, "nearest_neighbours_A": {"W": [2.35, 2.35, 2.35]}, "moment_in_the_guest's_paw_sphere_muB": 0.07, "guest_bader_charge_e": -0.67, "largest_move_of_a_sheet_atom_A": 0.74, "sheet_bonds_opened": ["W–W from 2.80 to 4.07 Å", "W–W from 2.80 to 4.07 Å", "W–W from 2.80 to 4.07 Å"], "cell_moment_muB": {"r²SCAN+rVV10": 2.0, "HSE06+D3(BJ)": 2.0, "rev-vdW-DF2": 2.0, "RPBE+D3(0)": 2.0}, "largest_opposed_moments_in_the_atoms'_spheres_muB": {"HSE06+D3(BJ)": [0.59, -0.09]}, "gap_between_the_cells_levels_at_Γ_eV": {"r²SCAN+rVV10": 1.05, "HSE06+D3(BJ)": 1.36}, "energy_of_deforming_the_sheet_alone_eV": 4.68}, "path": {"about": "From above to below, in r²SCAN+rVV10 on the quicker settings and the coarser mesh. Energies count from the landing from above, and the images' include the smearing's entropy. Images are only roughly relaxed, on springs, and can lie a few per cent over a saddle. Of two humps in a hop that mirror each other only one was climbed.", "steps": [{"minimum_eV": 0.0, "height_A": 1.83, "nearest_neighbours_A": {"W": [2.5, 2.5, 2.5]}}, {"hop": "climbed", "top_eV": 2.5, "images_height_A": [1.82, 1.46, 1.05, 0.54, -0.0, -0.54, -1.05, -1.46, -1.83], "images_eV": [0.0, 0.6, 2.0, 2.34, 2.5, 2.34, 1.99, 0.6, 0.0], "images_cell_moment_muB": [0.0, 0.0, 2.0, 2.0, 2.0, 2.0, 2.0, 0.0, 0.0]}, {"minimum_eV": 0.0, "height_A": -1.83, "nearest_neighbours_A": {"W": [2.5, 2.5, 2.5]}}], "crosses_this_far_from_the_axis_A": 0.0}, "structures": {"about": "Cartesian positions in Å, from r²SCAN+rVV10, of the guest and then of 24 of the sheet's atoms about its way.", "cell": [[14.869, 8.585, 0.0], [-14.869, 8.585, 0.0], [0.0, 0.0, 17.0]], "empty": ["W 3.25 -1.88 0.00", "W 1.40 0.81 0.00", "Se 3.16 0.02 1.65", "Se 3.16 0.02 -1.65", "W 4.90 0.95 0.00", "W -1.40 0.81 0.00", "W -3.28 3.76 0.00", "Se -1.60 2.73 1.65", "Se -1.60 2.73 -1.65", "W 0.00 3.75 0.00", "Se 1.60 2.73 1.65", "Se 1.60 2.73 -1.65", "W 3.28 3.76 0.00", "W -1.62 -4.72 0.00", "W -3.25 -1.88 0.00", "Se -1.56 -2.75 1.65", "Se -1.56 -2.75 -1.65", "W 1.62 -4.72 0.00", "W 0.00 -1.62 0.00", "Se 1.56 -2.75 1.65", "Se 1.56 -2.75 -1.65", "W -4.90 0.95 0.00", "Se -3.16 0.02 1.65", "Se -3.16 0.02 -1.65"], "landing_from_above": ["Se 0.00 0.00 1.87", "W 3.27 -1.89 0.04", "W 1.54 0.88 0.10", "Se 3.29 0.02 1.70", "Se 3.18 0.00 -1.61", "W 4.93 0.96 0.00", "W -1.53 0.89 0.10", "W -3.29 3.79 0.00", "Se -1.66 2.84 1.70", "Se -1.59 2.75 -1.61", "W 0.00 3.77 0.04", "Se 1.66 2.83 1.70", "Se 1.59 2.75 -1.61", "W 3.29 3.79 0.00", "W -1.64 -4.75 0.00", "W -3.27 -1.89 0.04", "Se -1.62 -2.86 1.70", "Se -1.59 -2.76 -1.61", "W 1.64 -4.75 0.00", "W 0.00 -1.77 0.10", "Se 1.62 -2.86 1.70", "Se 1.59 -2.76 -1.61", "W -4.93 0.96 0.00", "Se -3.29 0.02 1.70", "Se -3.18 0.00 -1.61"], "top_of_the_path": ["Se 0.00 0.00 0.00", "W 3.27 -1.89 0.00", "W 2.04 1.18 0.00", "Se 3.36 -0.02 1.73", "Se 3.36 -0.02 -1.73", "W 5.00 0.90 0.00", "W -2.04 1.18 0.00", "W -3.28 3.89 0.00", "Se -1.66 2.92 1.73", "Se -1.66 2.92 -1.73", "W 0.00 3.77 0.00", "Se 1.66 2.92 1.73", "Se 1.66 2.92 -1.73", "W 3.28 3.88 0.00", "W -1.73 -4.78 0.00", "W -3.27 -1.89 0.00", "Se -1.70 -2.90 1.73", "Se -1.70 -2.90 -1.73", "W 1.73 -4.78 0.00", "W 0.00 -2.35 0.00", "Se 1.70 -2.90 1.73", "Se 1.70 -2.90 -1.73", "W -5.00 0.90 0.00", "Se -3.36 -0.02 1.73", "Se -3.36 -0.02 -1.73"]}, "run_times": ["r²SCAN+rVV10 relaxations of the perfect sheet's unit in VASP, at eight lattice constants (3 atoms): 619 s on 32 vCPUs (AMD EPYC).", "r²SCAN+rVV10 relaxation in VASP, with any trials of other spin states, 8 runs (79 to 80 atoms): 591 to 8,100 s each on 32 vCPUs (AMD EPYC, Intel Xeon).", "a search for resting places and paths, by the learned potential PET-MAD-S 1.6 (80 atoms): 912 s on 8 vCPUs (AMD EPYC).", "r²SCAN+rVV10 relaxation of one image across its path, in VASP, 7 runs (80 atoms): 1,668 to 11,874 s each on 16 vCPUs (AMD EPYC, Intel Xeon).", "r²SCAN+rVV10 search for a saddle in VASP, with the guest's vibrations and any trials of other spin states there (80 atoms): 8,906 s on 32 vCPUs (AMD EPYC).", "single points in VASP, with any trials of other spin states, by r²SCAN+rVV10, rev-vdW-DF2, RPBE+D3(0), 4 runs (1 to 80 atoms): 692 to 22,888 s each on 16 vCPUs (AMD EPYC).", "single points in VASP, with any trials of other spin states, by r²SCAN+rVV10, HSE06+D3(BJ), 3 runs (79 to 80 atoms): 3,016 to 22,903 s each on 32 vCPUs (AMD EPYC).", "single points in VASP, with any trials of other spin states, by r²SCAN+rVV10 (79 atoms): 14,201 s on 16 vCPUs (AMD EPYC).", "the guest's vibrations by finite differences, in r²SCAN+rVV10, in VASP (80 atoms): 1,003 s on 16 vCPUs (AMD EPYC).", "single points of the free guest in VASP, with no result as it ran out of memory: 651 s on 8 vCPUs (AMD EPYC).", "single points in VASP, with any trials of other spin states, by r²SCAN+rVV10, HSE06+D3(BJ) (1 atoms): 685 s on 8 vCPUs (AMD EPYC).", "single points in VASP, with any trials of other spin states, by r²SCAN+rVV10 (1 atoms): 141 s on 8 vCPUs (AMD EPYC)."]}